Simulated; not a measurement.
{"formula": "Ti2AuGa2", "space_group": "P4/mbm", "property": "Mössbauer parameters", "of": {"nucleus": "197Au"}, "method": {"name": "r²SCAN", "program": "dft", "known_error": "Those of linear gold(I) were 11 to 38% too small, and those of square-planar gold(III) up to 1.9 mm/s off, most of all where the measured one is near zero."}, "notes": ["Spin–orbit coupling is left out, which can move the gradients at and beside Au. In our tests it moved some heavy elements' by next to nothing, and Bi's in Bi₂Se₃ by over half.", "The line was fitted to shifts from −1.47 to +2.45 mm/s, so one outside that range may be further off."], "values": {"sites": {"Au": {"isomer_shift_mm_per_s": null, "quadrupole_splitting_mm_per_s": -0.18, "Vzz_1e21_V_per_m2": -1.67, "asymmetry": 0, "Vzz_axis": "along c"}}}, "structure": {"cell": {"a": 6.452, "c": 3.912}, "sites": [["Ti", "4g", 0.1627, 0.6627, 0], ["Au", "2b", 0, 0, 0.5], ["Ga", "4h", 0.3653, 0.8653, 0.5]], "relaxed_in": "r²SCAN", "starting_structure": "a calculated one from the Alexandria database"}, "ground_state": {"method": "r²SCAN", "program": "dft", "energy_above_hull_meV_per_atom": 31, "magnetic_order": "none"}, "notes_on_the_results": {"notes": ["The parameters are for atoms at rest. Velocities are for the γ ray of 77.3 keV. The splitting has the sign of eQVzz, for the ground level's tabulated quadrupole moment Q of +547 mb (Stone, IAEA, INDC(NDS)-0833, 2021).", "At Au the isomer shift comes out as +2.85 mm/s.", "By Löwdin's projections in the DFT code, Au's d orbitals hold 9.50 electrons, and dxy + dx²−y² − (dxz + dyz)/2 − dz² is −0.13, with z along the axis of Vzz. These counts move charge from anions to cations, so they compare only between sites with like neighbours, and to about 0.03 electron. A positive imbalance makes Vzz more positive, but uneven p orbitals, which aren't counted, often outweigh it.", "The isomer shift is against a source in Pt, from the density at the nucleus by a straight line that is fitted to the measured shifts of 12 sites. It misses those by nearly a fifth of their range, so the shift isn't given as a value."]}, "run_times": {"this_property": ["r²SCAN single point with electric field gradients (10 atoms, 2,430 k-points): 2.2 min on 4 vCPUs (Intel Xeon).", "r²SCAN single point with electric field gradients on a coarser k-mesh as a check (10 atoms, 1,078 k-points): 46 s on 4 vCPUs (Intel Xeon).", "r²SCAN single point (10 atoms, 512 k-points): 28 s on 4 vCPUs (AMD EPYC).", "Together these used 14 vCPU-minutes."]}}